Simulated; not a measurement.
{"formula": "Rb4CeTb3S8", "space_group": "R-3m", "property": "band gap", "method": {"name": "HSE06, without phonons or spin–orbit coupling", "program": "our DFT code", "known_error": "We have no test on such magnets, and in our tests on 44 magnetic insulators of 3d metals HSE06 missed the measured gap by 0.7 eV on average."}, "notes": ["Whether the gap is direct is left open, since the calculated cell is nearly 4 copies of a smaller one, whose bands it folds together.", "Real 4f levels can lie within the gap, and absorb light below it.", "The remaining notes are on the crystal's structure and ground state.", "Tb is calculated as trivalent, with its 4f electrons held in the core, so their moment and levels are left out. Its PAW file is pslibrary's, regenerated with an added f projector that was set by agreement with VASP.", "r²SCAN leaves the 4f electron of trivalent Ce at the Fermi level, which can make an insulator a metal. A partly filled 4f shell has several states in r²SCAN, and a calculation can end in one that is up to 0.1 eV per atom above the lowest.", "r²SCAN+rVV10 can choose the wrong magnetic order, or give one to a crystal that really has none."], "caution": "The crystal's structure or ground state is in some doubt; see the notes after the results.", "structure": {"cell": {"a": 8.208, "c": 22.829}, "sites": [["Rb", "3a", 0, 0, 0], ["Rb", "9e", 0.5, 0, 0], ["Ce", "3b", 0, 0, 0.5], ["Tb", "9d", 0.5, 0, 0.5], ["S", "6c", 0, 0, 0.2313], ["S", "18h", 0.1626, 0.8374, 0.1013]], "relaxed_in": "r²SCAN+rVV10", "starting_structure": "a calculated one from the Alexandria database"}, "values": {"band_gap_eV": 2.82, "gap_type": null, "least_direct_gap_eV": null}, "ground_state": {"method": "r²SCAN+rVV10", "program": "our DFT code", "energy_above_hull_meV_per_atom": 4, "band_gap_eV": 0.66, "magnetic_order_without_the_4f_moments_of_Tb": "ferromagnetic", "kind_of_order_is_decided_in_this_method": false}, "notes_on_the_results": {"notes": ["The remaining notes are on the crystal's structure and ground state.", "The magnetic order is undecided, since the lowest states are too close to rank with confidence. The spins lie 8.2 Å or more apart and hardly couple, so they would be paramagnetic at all but the lowest temperatures."]}, "run_times": {"this_property": ["Our DFT code, HSE06 single point with band energies (16 atoms, 16 k-points, bands at 3 k-points, spin-polarised): 3.5 min on 16 vCPUs (Intel Xeon)."]}}